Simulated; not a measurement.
{"formula": "CuCr2PaO8", "space_group": "I-4m2", "property": "magnetic ground state among collinear orders", "method": {"name": "r²SCAN+U (U = 3 eV on Cu and 1 eV on Cr)", "program": "our DFT code", "known_error": "On oxides and halides with a U in our tests, it told rightly whether a magnet has a net moment or is an antiferromagnet in 158 of 184, missed measured ordered moments by 0.3 μB on average, and gave an order to 10 of 11 that really have none."}, "notes": ["The moments are spins alone, and a site's is that within a sphere whose radius is about 0.4 of its atom's shortest bond.", "A label such as Cr1 counts that element's sites, in the structure's order.", "The values with spin–orbit coupling rest on a further run, with no atom moved and the spins started along c. All the others leave it out.", "Few compounds of Pa have been made, so a missing competing phase is likelier than usual."], "caution": "Some of these results are doubtful; see the notes after them.", "structure": {"cell": {"a": 6.893, "c": 6.43}, "sites": [["Cu", "2a", 0, 0, 0], ["Cr", "2b", 0, 0, 0.5], ["Cr", "2c", 0, 0.5, 0.25], ["Pa", "2d", 0, 0.5, 0.75], ["O", "8i", 0.2032, 0, 0.3372], ["O", "8i", 0.3126, 0, 0.9113]], "relaxed_in": "r²SCAN+U (U = 3 eV on Cu and 1 eV on Cr)", "starting_structure": "a calculated one from the Alexandria database"}, "values": {"magnetic_order": "antiferromagnetic", "kind_of_order_is_decided_in_this_method": true, "net_moment_μB_per_formula_unit": 0.0, "site_moments_μB": {"Cr1": [1.44, -1.44]}, "with_spin_orbit": {"sizes_of_spin_moments_μB": {"Cr": {"from": 0.0, "to": 1.44}}}, "without_it_on_the_same_k_points": {"sizes_of_spin_moments_μB": {"Cr": {"from": 0.0, "to": 1.44}}}, "list_of_orders": [{"order": "the ground state's order (spins opposed in all of the Cr1–Cr1 pairs at 5.84 Å, none at 6.43 Å and none at 6.89 Å)", "energy_meV_per_magnetic_atom": -1.6}, {"order": "spins opposed in half of the Cr1–Cr1 pairs at 5.84 Å, all at 6.43 Å and half at 6.89 Å", "energy_meV_per_magnetic_atom": -0.5}, {"order": "spins opposed in half of the Cr1–Cr1 pairs at 5.84 Å, all at 6.43 Å and all at 6.89 Å", "energy_meV_per_magnetic_atom": -0.1}, {"order": "spins opposed in half of the Cr1–Cr1 pairs at 5.84 Å, none at 6.43 Å and all at 6.89 Å", "energy_meV_per_magnetic_atom": -0.1}, {"order": "parallel spins", "energy_meV_per_magnetic_atom": 0}]}, "ground_state": {"method": "r²SCAN+U", "program": "our DFT code", "energy_above_hull_meV_per_atom": 155}, "repeats": [{"of": "relaxation and ground state", "report": ["VASP relaxed CuCr₂PaO₈ again in r²SCAN+U, from our DFT code's structure and magnetic order, with VASP's own PAW files. Our DFT code's values are in brackets.", "It has space group I-4m2, with a = 6.883 Å (6.893 Å), c = 6.425 Å (6.430 Å), and no atom shifted by more than 0.014 Å within the cell.", "Formation energy: −2.167 eV per atom (−2.185).", "Volume: 12.68 Å³ per atom (12.73).", "Gap: 0.80 eV (0.87).", "Largest site moment: 1.45 μB (1.44).", "VASP's U acts within its atomic spheres, on other orbitals than our DFT code's, so the codes differ more than they would without a U. In our tests VASP's gaps were 0.1 to 0.4 eV larger with divalent Cu, and up to 0.3 smaller with monovalent. It bound monovalent Cu more weakly against divalent, by 0.3 to 0.5 eV for each Cu atom, where our DFT code matches the measured enthalpies by which its U was chosen. VASP's fitted energies for Cu, Cr and O were matched to our DFT code's results, so the formation energies agree partly by construction.", "The repeat ended in the magnetic order that it was started in.", "VASP can't search for the lowest filling of the d orbitals, so it was started from the one that our DFT code found, and kept that. Started from free atoms instead, it finds the same filling."], "run_times": {"this_calculation": ["The learned potential PET-OMat, finite-difference Hessian to precondition DFT's relaxation (24 atoms): 8 s on 4 vCPUs (Intel Xeon).", "VASP, r²SCAN+U relaxation (24 atoms, 128 k-points, spin-polarised, 3 steps): 43 min on 16 vCPUs (AMD EPYC).", "VASP, r²SCAN+U single point (24 atoms, 128 k-points, spin-polarised): 14 min on 16 vCPUs (AMD EPYC).", "VASP, r²SCAN+U single point with band energies (24 atoms, 128 k-points, bands at 79 k-points, spin-polarised): 51 min on 16 vCPUs (AMD EPYC).", "Together these used 29 vCPU-hours."]}}], "notes_on_the_results": {"notes": ["By their coarse meshes of k-points, the list's energies can be several meV off.", "Spins are opposed in all of the Cr1–Cr1 pairs at 5.84 Å and in none at 6.43 Å. The spins form alternating (100) layers, 3.4 Å apart.", "This is the lowest state found from six collinear starts. The list's distances and energies, per magnetic atom, are from rougher runs with fewer k-points, on the structure relaxed from parallel spins. With the full k-points, and relaxed only where that promised a gain, this state lies 1.5 meV per magnetic atom below parallel spins. Relaxing this order promised next to no gain, so its structure is the one to which the parallel start relaxed. The list leaves out the state without moments, which lies at +1376. The atoms that count as magnetic here are half of the Cr.", "The electrons with a U may settle in several states, and this is the lowest that a search found in this cell.", "In our tests on oxides of tetravalent or pentavalent Cr, so narrow a gap in r²SCAN with a U was typically a quarter of HSE06's. So it may be several times too narrow, though the only one that we could set against measurement was too wide."]}}